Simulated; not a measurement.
{"formula": "Nb2MoO8", "space_group": "P1", "property": "band gap", "method": {"name": "HSE06, without phonons or spin–orbit coupling, but for the values that name the coupling", "program": "dft", "known_error": "In our tests on 25 oxides of early transition metals to which it gave 2 to 4 eV, HSE06 missed the measured gap, mostly an edge of absorption, by 0.4 eV on average, and was usually too wide."}, "notes": ["Coordinates of k are in the reciprocal axes of the conventional cell."], "structure": {"cell": {"a": 3.854, "b": 3.982, "c": 10.274, "alpha": 89.59, "beta": 79.19, "gamma": 89.85}, "sites": [["Nb", "1a", 0, 0, 0], ["Nb", "1a", 0.3686, 0.1323, 0.2626], ["Mo", "1a", 0.2764, 0.1533, 0.6317], ["O", "1a", 0.1059, 0.0658, 0.8136], ["O", "1a", 0.2379, 0.5829, 0.6316], ["O", "1a", 0.2877, 0.0743, 0.4493], ["O", "1a", 0.3682, 0.5785, 0.2604], ["O", "1a", 0.4761, 0.0607, 0.0486], ["O", "1a", 0.7226, 0.0939, 0.6315], ["O", "1a", 0.8936, 0.0721, 0.2135], ["O", "1a", 0.9983, 0.5542, 0.0013]], "relaxed_in": "r²SCAN", "starting_structure": "a calculated one from the Alexandria database"}, "values": {"band_gap_eV": 3.3, "gap_type": "indirect", "valence_top_at": "zone-boundary point k = (0.5, 0.5, 0)", "conduction_bottom_at": "zone-boundary point k = (0, 0, 0.5)", "least_direct_gap_eV": 3.8, "least_direct_gap_at": "zone-boundary point k = (0, 0.5, 0.5)", "band_gap_with_spin_orbit_eV": 3.3}, "ground_state": {"method": "r²SCAN", "program": "dft", "energy_above_hull_meV_per_atom": 14, "band_gap_eV": 2.33, "magnetic_order": "none"}, "notes_on_the_results": {"notes": ["Spin–orbit coupling doesn't change the gap in r²SCAN on this structure, and so is taken not to change HSE06's."]}, "run_times": {"this_property": ["HSE06 single point with band energies (11 atoms, 60 k-points, bands at 4 k-points): 67 s on 16 vCPUs (Intel Xeon).", "r²SCAN+SOC single point with band energies (11 atoms, 60 k-points, with a search for the band edges): 3.0 min on 16 vCPUs (AMD EPYC).", "Together these used 66 vCPU-minutes.", "Of these, the runs added for a study of the band edges with spin–orbit coupling used 48 vCPU-minutes."]}}